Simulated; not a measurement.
{"series": "F that leaves one passivated site, to end in a nearby bond (at H183, a dangling bond on Si, backed by three C) in a stack of SiO₂ on the polar faces of 4H-SiC, by the charge", "what_changes": "the charge", "about": "These values are gathered from the members' own records, and the series may have further members that aren't given here. A pair of members is compared in the methods that have both. The methods disagree on it if two put it in opposite orders, each by more than any stated margin, and it's otherwise too close to tell if one is within that margin. Signs are counted likewise. A percentage is null where the mean size is within the margin. Agreement between methods doesn't show that they're right.", "quantities": [{"quantity": "the reverse barrier, in eV", "methods_and_checks": [{"for": ["no added charge"], "about": "Plane-wave PAW DFT, with waves that fade out about a cutoff of 510 eV and end at 561, the one k-point (¼, ¼, ¼) and 0.01 eV of Gaussian smearing. A learned potential proposed each route, and r²SCAN and HSE06 each relaxed its ends and its elastic band, unless a member's note says otherwise. The other hybrids are single points on HSE06's path, and the other functionals on r²SCAN's. Each member has its own lowest route, so the partner atoms can differ, as well as what the series changes. A route has a start and an end. Each is this route's own local minimum, with the reactants or the products side by side, and their lowest form can lie well under it. A site alone was relaxed once from the clean stack's structure, with no search for lower forms. Against 10 measured activation energies of H₂'s reaction with dangling bonds and of the H's loss, with zero-point terms, HSE06 was 0.35 eV off on average (16% of their size). That missed our marks, but beat predicting no change between like cases. The others' mean misses were: HISS 0.36 eV (17%), r²SCAN 0.39 eV (18%). At the Si and Ge of a channel, its barriers counted from H₂ in the gas were on average 0.33 eV too low (21%), and its energies to free an H atom 0.48 eV too high (18%). Some of the measured barriers count from H₂ dissolved in the oxide, which could move that first error by 0.1 eV (6%) either way. Those are all in Si, SiGe, SiC or SiO₂, and no other material's, passivant's or step's energy was checked."}, {"for": ["+1"], "about": "Plane-wave PAW DFT, with waves that fade out about a cutoff of 510 eV and end at 561, the one k-point (¼, ¼, ¼) and 0.01 eV of Gaussian smearing. A learned potential proposed each route, and r²SCAN and HSE06 each relaxed its ends and its elastic band, unless a member's note says otherwise. The other hybrids are single points on HSE06's path, and the other functionals on r²SCAN's. Each member has its own lowest route, so the partner atoms can differ, as well as what the series changes. A route has a start and an end. Each is this route's own local minimum, with the reactants or the products side by side, and their lowest form can lie well under it. A site alone was relaxed once from the clean stack's structure, with no search for lower forms. Against 10 measured activation energies of H₂'s reaction with dangling bonds and of the H's loss, with zero-point terms, HSE06 was 0.35 eV off on average (16% of their size). That missed our marks, but beat predicting no change between like cases. The others' mean misses were: HISS 0.36 eV (17%), r²SCAN 0.39 eV (18%). At the Si and Ge of a channel, its barriers counted from H₂ in the gas were on average 0.33 eV too low (21%), and its energies to free an H atom 0.48 eV too high (18%). Some of the measured barriers count from H₂ dissolved in the oxide, which could move that first error by 0.1 eV (6%) either way. Those are all in Si, SiGe, SiC or SiO₂, and no other material's, passivant's or step's energy was checked. For SiO₂ on the polar faces of 4H-SiC, the HSE06 barrier for holes from 4H-SiC into amorphous SiO₂, at its (0001) face, is 0.64 eV (23%) under the median of 4 laboratories' measurements, which span 1.1 eV. For SiO₂ on the polar faces of 4H-SiC, the HSE06 barrier for electrons from the valence edge of 4H-SiC into amorphous SiO₂, at its (0001) face, is 0.72 eV (12%) under one laboratory's measurement."}], "members": [{"member": "no added charge", "note": "It breaks Si171–F283. It forms Si178–F283. In HSE06 and r²SCAN F283 ends on Si178 alone, and not midway in a bond.", "HSE06": 0.32, "HISS": 0.33, "r²SCAN": 0.32, "RPBE": 0.27}, {"member": "+1", "note": "It breaks Si171–F283 and Si178–C181. It forms Si178–F283. In HSE06 and r²SCAN F283 ends on Si178 alone, and not midway in a bond. In HSE06 the program warned that an end may lie above its minimum, which would make the barrier from it too low. In HSE06 the path dips at least 0.12 eV under its start on that side of the top, so the barrier from that dip is higher.", "HSE06": 1.95, "HISS": 2.05, "r²SCAN": 1.94}], "agreement": {"margin": 0.05, "all methods": {"on_each_member's_sign": {"agree": 2, "disagree": 0}, "on_each_pair's_order": {"agree": 1, "disagree": 0}}, "HISS against HSE06": {"on_each_member's_sign": {"agree": 2, "disagree": 0}, "on_each_pair's_order": {"agree": 1, "disagree": 0}, "mean_difference": 0.055, "mean_absolute_difference_as_percent_of_the_mean_size": 4.8, "mean_absolute_difference_in_changes_between_members_as_percent_of_their_mean_size": 5.5}, "r²SCAN against HSE06": {"on_each_member's_sign": {"agree": 2, "disagree": 0}, "on_each_pair's_order": {"agree": 1, "disagree": 0}, "mean_difference": -0.005, "mean_absolute_difference_as_percent_of_the_mean_size": 0.4, "mean_absolute_difference_in_changes_between_members_as_percent_of_their_mean_size": 0.6}}}, {"quantity": "the top's height over the separated reactants, with the site neutral, any molecule in the gas and any carrier at the band edge of 4H-SiC, in eV", "methods_and_checks": [{"for": ["no added charge"], "about": "Plane-wave PAW DFT, with waves that fade out about a cutoff of 510 eV and end at 561, the one k-point (¼, ¼, ¼) and 0.01 eV of Gaussian smearing. A learned potential proposed each route, and r²SCAN and HSE06 each relaxed its ends and its elastic band, unless a member's note says otherwise. The other hybrids are single points on HSE06's path, and the other functionals on r²SCAN's. Each member has its own lowest route, so the partner atoms can differ, as well as what the series changes. A route has a start and an end. Each is this route's own local minimum, with the reactants or the products side by side, and their lowest form can lie well under it. A site alone was relaxed once from the clean stack's structure, with no search for lower forms. Against 10 measured activation energies of H₂'s reaction with dangling bonds and of the H's loss, with zero-point terms, HSE06 was 0.35 eV off on average (16% of their size). That missed our marks, but beat predicting no change between like cases. The others' mean misses were: HISS 0.36 eV (17%), r²SCAN 0.39 eV (18%). At the Si and Ge of a channel, its barriers counted from H₂ in the gas were on average 0.33 eV too low (21%), and its energies to free an H atom 0.48 eV too high (18%). Some of the measured barriers count from H₂ dissolved in the oxide, which could move that first error by 0.1 eV (6%) either way. Those are all in Si, SiGe, SiC or SiO₂, and no other material's, passivant's or step's energy was checked."}, {"for": ["+1"], "about": "Plane-wave PAW DFT, with waves that fade out about a cutoff of 510 eV and end at 561, the one k-point (¼, ¼, ¼) and 0.01 eV of Gaussian smearing. A learned potential proposed each route, and r²SCAN and HSE06 each relaxed its ends and its elastic band, unless a member's note says otherwise. The other hybrids are single points on HSE06's path, and the other functionals on r²SCAN's. Each member has its own lowest route, so the partner atoms can differ, as well as what the series changes. A route has a start and an end. Each is this route's own local minimum, with the reactants or the products side by side, and their lowest form can lie well under it. A site alone was relaxed once from the clean stack's structure, with no search for lower forms. Against 10 measured activation energies of H₂'s reaction with dangling bonds and of the H's loss, with zero-point terms, HSE06 was 0.35 eV off on average (16% of their size). That missed our marks, but beat predicting no change between like cases. The others' mean misses were: HISS 0.36 eV (17%), r²SCAN 0.39 eV (18%). At the Si and Ge of a channel, its barriers counted from H₂ in the gas were on average 0.33 eV too low (21%), and its energies to free an H atom 0.48 eV too high (18%). Some of the measured barriers count from H₂ dissolved in the oxide, which could move that first error by 0.1 eV (6%) either way. Those are all in Si, SiGe, SiC or SiO₂, and no other material's, passivant's or step's energy was checked. For SiO₂ on the polar faces of 4H-SiC, the HSE06 barrier for holes from 4H-SiC into amorphous SiO₂, at its (0001) face, is 0.64 eV (23%) under the median of 4 laboratories' measurements, which span 1.1 eV. For SiO₂ on the polar faces of 4H-SiC, the HSE06 barrier for electrons from the valence edge of 4H-SiC into amorphous SiO₂, at its (0001) face, is 0.72 eV (12%) under one laboratory's measurement."}], "members": [{"member": "no added charge", "note": "It breaks Si171–F283. It forms Si178–F283. In HSE06 and r²SCAN F283 ends on Si178 alone, and not midway in a bond.", "HSE06": 1.93, "HISS": 2.09, "r²SCAN": 1.89, "RPBE": 1.56}, {"member": "+1", "note": "It breaks Si171–F283 and Si178–C181. It forms Si178–F283. In HSE06 and r²SCAN F283 ends on Si178 alone, and not midway in a bond. In HSE06 the program warned that an end may lie above its minimum, which would make the barrier from it too low. In HSE06 the path dips at least 0.12 eV under its start on that side of the top, so the barrier from that dip is higher.", "HSE06": 1.64, "HISS": 1.36, "r²SCAN": 1.89}], "agreement": {"margin": 0.05, "all methods": {"on_each_member's_sign": {"agree": 2, "disagree": 0}, "on_each_pair's_order": {"agree": 0, "disagree": 0, "too_close_to_tell": 1}}, "HISS against HSE06": {"on_each_member's_sign": {"agree": 2, "disagree": 0}, "on_each_pair's_order": {"agree": 1, "disagree": 0}, "mean_difference": -0.06, "mean_absolute_difference_as_percent_of_the_mean_size": 12.3, "mean_absolute_difference_in_changes_between_members_as_percent_of_their_mean_size": 151.7}, "r²SCAN against HSE06": {"on_each_member's_sign": {"agree": 2, "disagree": 0}, "on_each_pair's_order": {"agree": 0, "disagree": 0, "too_close_to_tell": 1}, "mean_difference": 0.105, "mean_absolute_difference_as_percent_of_the_mean_size": 8.1, "mean_absolute_difference_in_changes_between_members_as_percent_of_their_mean_size": 100.0}}}]}